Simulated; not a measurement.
{"formula": "Ce2Ni12As7", "space_group": "P-6", "property": "a calculation that gave no result", "of": {"calculation": "small strains"}, "method": {"name": "small strains, for the crystal as relaxed in r²SCAN", "program": "The DFT code for the ground state"}, "notes": ["The remaining notes are on the crystal's structure and ground state.", "r²SCAN leaves the 4f electron of trivalent Ce at the Fermi level, which can make an insulator a metal. A partly filled 4f shell has several states in r²SCAN, and a calculation can end in one that is up to 0.1 eV per atom above the lowest.", "r²SCAN can give a metal moments that are too large, or that the real one lacks, and can choose the wrong order."], "caution": "The crystal's structure or ground state is in some doubt; see the notes after the results.", "structure": {"cell": {"a": 9.322, "c": 3.88}, "sites": [["Ce", "1a", 0, 0, 0], ["Ce", "1d", "1/3", "2/3", 0.5], ["Ni", "3j", 0.1024, 0.391, 0], ["Ni", "3j", 0.3889, 0.2031, 0], ["Ni", "3k", 0.0412, 0.7577, 0.5], ["Ni", "3k", 0.558, 0.128, 0.5], ["As", "1e", "2/3", "1/3", 0], ["As", "3j", 0.0672, 0.6244, 0], ["As", "3k", 0.2673, 0.0347, 0.5]], "relaxed_in": "r²SCAN", "starting_structure": "a calculated one from the Materials Project"}, "ground_state": {"method": "r²SCAN", "program": "dft", "energy_above_hull_meV_per_atom": 10, "magnetic_order": "ferromagnetic", "kind_of_order_is_decided_in_this_method": false}, "notes_on_the_results": {"notes": ["A strained cell's calculation didn't finish.", "The remaining notes are on the crystal's structure and ground state.", "The magnetic order is undecided, since an order that lay near or below parallel spins in rougher runs has no final run on this structure.", "Relaxing the crystal in its magnetic order failed or led to another order, so its structure is not its own minimum.", "The magnetic order is in doubt, since the runs that ranked the orders may have filled the orbitals differently.", "A distortion to a lower symmetry shifts atoms by up to 0.02 Å, which is averaged out in the structure that is given."]}, "run_times": {"this_calculation": ["r²SCAN relaxation, with its SCF unconverged (42 atoms, 195 k-points, spin-polarised): 1.9 h on 16 vCPUs (Intel Xeon).", "r²SCAN relaxation, out of memory (42 atoms, 195 k-points, spin-polarised): 6 s on 32 vCPUs (Intel Xeon).", "r²SCAN relaxation (42 atoms, 195 k-points, spin-polarised, 2 steps): 3.8 h on 16 vCPUs (Intel Xeon).", "r²SCAN relaxation in a fixed cell for the elastic constants, with its SCF unconverged, 5 runs (42 atoms, 165 k-points, spin-polarised): 75 min to 4.2 h each on 16 vCPUs, summing to 13 h.", "r²SCAN relaxation in a fixed cell for the elastic constants, unfinished (42 atoms, 165 k-points, spin-polarised): 5.6 h on 16 vCPUs (Intel Xeon).", "Together these used 391 vCPU-hours."]}}